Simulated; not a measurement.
{"property": "segregation of a dopant, solute or vacancy to a planar fault", "host": "Re", "host_structure": "hcp", "fault": "I2 stacking fault on (0 0 0 1)", "guest": "Y on a site of Re", "series": ["Guests on sites of Re at the I2 stacking fault on (0 0 0 1) in hcp Re"], "definition": "A segregation energy is that of the cell with the guest at a site, less that with it at the reference, 12.3 Å from the fault's middle. A negative one means that the fault binds the guest.", "method": "r²SCAN, with plane waves and PAW, in a fixed periodic cell of 144 sites, in which the faults lie 27 Å apart and the guest 9.6 Å from its images. The learned potential PET-MAD, which knows no charge, relaxed 15 starts, with the guest or its neighbours pushed off each site. r²SCAN relaxed every atom, from each ideal site, keeping each start's symmetry. The plane waves faded out smoothly about a cutoff of 420 eV, with Gaussian smearing of 0.2 eV, and energies are taken to zero width. It was relaxed on 4×4×1 k-points, and its energy is on 7×7×2. The DFT code's search for lower electronic states ran on each final structure, on the coarser mesh, and included magnetic ones. PBEsol and RPBE repeated the main sites as single points on r²SCAN's structures, at 330 and 330 eV. The structures were scaled by 0.997 for PBEsol and 1.009 for RPBE, which brings the pure host to that functional's own volume. There is no spin–orbit coupling, and no vibration or temperature. Neighbours are listed out to 3.34 Å, or to 1.22 times the nearest one's distance if that is more.", "known_errors": "No segregation energy has been checked directly. The changes that they imply in an intrinsic fault's energy missed their check against four measured alloys of Cu and Ag, with 5 to 10% of solute: all fell, as measured, but the median error was 75% (8 mJ/m²), and the three of Cu fell too far. Wider or longer cells, or denser k-meshes, moved the energies of ten substitutional solutes in nonmagnetic elemental metals by 0.005 eV (5%) on average, and at most by 0.02. Larger cells weren't tried in compounds. A search with three times the starts and no symmetry changed one of 13 cases drawn at random, none of them an interstitial, by over 0.01 eV. That was Ni in TiN, by 0.06, which can leave its site in several directions. A metal's expansion is an estimate, corrected by the finer mesh's stress and a guessed stiffness, and can differ by 0.05 Å from its relaxed structure's.", "segregation_energy_on_the_site_nearest_the_fault's_middle_eV": {"r2SCAN": -0.945, "PBEsol": -0.825, "RPBE": -0.848}, "agreement": "The methods agree on the sign. They span 0.12, or 14% of their mean size.", "sites": [{"height_ang": -1.11, "segregation_energy_eV": {"r2SCAN": -0.945, "PBEsol": -0.825, "RPBE": -0.848}, "r2SCAN": {"without_the_guest": {"stacking": "cubic", "neighbours_ang": "3 Re at 2.731, 9 Re at 2.759", "bader_charge_e": -0.03}, "neighbours_ang": "3 Re at 2.885, 6 Re at 2.905, 3 Re at 2.951", "move_off_the_site_ang": 0.08, "bader_charge_e": 1.49, "segregation_on_the_coarser_mesh_eV": -0.897}}, {"height_ang": -3.36, "segregation_energy_eV": {"r2SCAN": -0.497, "PBEsol": -0.438, "RPBE": -0.446}, "r2SCAN": {"without_the_guest": {"stacking": "hexagonal", "neighbours_ang": "3 Re at 2.728, 9 Re at 2.759", "bader_charge_e": 0.03}, "neighbours_ang": "6 Re at 2.871, 3 Re at 2.890, 3 Re at 2.947", "move_off_the_site_ang": 0.1, "bader_charge_e": 1.46, "segregation_on_the_coarser_mesh_eV": -0.504}}, {"height_ang": -5.58, "segregation_energy_eV": {"r2SCAN": 0.03}, "r2SCAN": {"without_the_guest": {"stacking": "hexagonal", "neighbours_ang": "3 Re at 2.728, 3 Re at 2.749, 6 Re at 2.759", "bader_charge_e": 0.0}, "neighbours_ang": "7 Re at 2.869, 2 Re at 2.874, 1 Re at 2.906, 2 Re at 2.912", "move_off_the_site_ang": 0.06, "bader_charge_e": 1.44, "segregation_on_the_coarser_mesh_eV": 0.061}}, {"height_ang": -10.04, "segregation_energy_eV": {"r2SCAN": 0.015}, "r2SCAN": {"without_the_guest": {"stacking": "hexagonal", "neighbours_ang": "3 Re at 2.735, 3 Re at 2.747, 6 Re at 2.759", "bader_charge_e": 0.0}, "neighbours_ang": "2 Re at 2.862, 2 Re at 2.867, 2 Re at 2.873, 1 Re at 2.889, 3 Re at 2.898, 2 Re at 2.908", "move_off_the_site_ang": 0.02, "bader_charge_e": 1.44, "segregation_on_the_coarser_mesh_eV": 0.018}}, {"height_ang": -12.28, "role": "the reference", "stands_at_eV": 0.0, "r2SCAN": {"without_the_guest": {"stacking": "hexagonal", "neighbours_ang": "3 Re at 2.735, 3 Re at 2.747, 6 Re at 2.759", "bader_charge_e": 0.0}, "neighbours_ang": "2 Re at 2.859, 2 Re at 2.867, 2 Re at 2.873, 1 Re at 2.891, 3 Re at 2.899, 2 Re at 2.908", "move_off_the_site_ang": 0.02, "bader_charge_e": 1.44}}], "change_in_the_fault's_energy_for_each_percent_of_those_sites_mJ_per_m2": {"about": "It's an estimate for dilute guests spread at random, with no segregation. One part sums the energies on the 6 atomic planes of Re nearest the fault, and is uncertain by about 2.2, from the reference alone. The other is from the clean fault's energies in the DFT code under biaxial strains of ±2%, as each per cent changes the lattice by +0.229%, taken as alike along all axes.", "r2SCAN": -69.4, "its_parts": {"from_the_sites": -68.6, "from_the_lattice": -0.7}}, "relaxation_volume_at_the_reference_from_the_cell's_pressure_r2SCAN_ang3": 10.1, "clean_fault_r2SCAN": {"energy_mJ_per_m2": 201, "expansion_along_the_normal_ang": 0.01, "volume_for_each_site_ang3": 14.71}, "perfect_crystal_r2SCAN": {"space_group": "P6_3/mmc (194)", "unstrained_cell_to_which_the_indices_refer": {"a_ang": 2.759, "b_ang": 2.759, "c_ang": 4.461, "alpha": 90.0, "beta": 90.0, "gamma": 120.0}, "bulk_modulus_at_fixed_shape_and_sites_GPa": 387}, "structures_r2SCAN": {"about": "The atoms are those nearest the guest, in Å from it, with z along the fault's normal.", "cell_ang": [[8.276, -4.778, 0.0], [0.0, 9.557, 0.0], [-1.379, -0.796, 26.776]], "at_a_height_of_-1.11_ang": ["Y 0.000 0.000 0.000", "Re 0.002 -1.704 2.326", "Re -1.475 0.853 2.326", "Re 1.478 0.853 2.328", "Re 1.438 -2.518 -0.103", "Re -1.462 2.504 -0.103", "Re 1.464 2.508 -0.106", "Re 2.904 0.013 -0.106", "Re -1.442 -2.521 -0.104", "Re -2.904 0.012 -0.104", "Re -1.415 -0.817 -2.457", "Re 0.001 1.635 -2.457", "Re 1.416 -0.816 -2.457", "Re -2.658 -1.535 2.073", "Re 2.664 -1.536 2.074", "Re 0.002 3.075 2.074", "Re 0.001 -3.122 -2.307", "Re -2.703 1.562 -2.307", "Re 2.705 1.561 -2.310", "Re -0.001 -0.001 -4.585", "Re -1.380 -0.797 4.434", "Re -0.001 1.590 4.435", "Re 1.377 -0.796 4.435", "Re 0.000 4.775 -0.076", "Re 4.135 -2.388 -0.076", "Re 4.139 2.390 -0.075", "Re 1.373 -4.054 2.167", "Re -2.824 3.216 2.167", "Re -1.371 -4.056 2.166", "Re -4.198 0.840 2.166"], "at_the_reference": ["Y 0.000 0.000 0.000", "Re 1.447 2.465 -0.011", "Re 2.859 0.021 -0.011", "Re 1.395 -2.504 -0.013", "Re -1.471 2.461 -0.013", "Re -1.419 -2.498 -0.012", "Re -2.873 0.020 -0.012", "Re 1.411 0.815 2.387", "Re 1.410 0.814 -2.398", "Re -0.024 -1.657 2.380", "Re -1.447 0.808 2.380", "Re -0.024 -1.654 -2.392", "Re -1.444 0.806 -2.392", "Re 2.682 -1.571 2.154", "Re -0.020 3.108 2.154", "Re 2.685 -1.571 -2.179", "Re -0.018 3.111 -2.179", "Re -2.732 -1.577 2.167", "Re -2.731 -1.577 -2.188", "Re -0.018 -0.010 4.497", "Re -0.015 -0.009 -4.521", "Re -0.016 4.765 -0.010", "Re 4.118 -2.396 -0.010", "Re 4.135 2.387 -0.010", "Re 2.782 3.188 -2.269", "Re 4.152 0.815 -2.269", "Re 1.349 -4.035 2.252", "Re -2.820 3.186 2.252", "Re 1.349 -4.034 -2.269", "Re -2.819 3.185 -2.269"]}, "run_times": ["r²SCAN relaxation of the perfect crystal, in the DFT code (2 atoms): 23 s on 8 vCPUs (AMD EPYC).", "r²SCAN relaxation of a fault, with single points of it and of the perfect crystal, in the DFT code (12 atoms): 305 s on 16 vCPUs (AMD EPYC).", "a search of a guest's sites and forms on the learned potential PET-MAD (144 atoms): 56 s on 16 vCPUs (AMD EPYC).", "r²SCAN runs of the wide cell without a guest, in the DFT code, 2 runs (144 atoms): 225 to 672 s each on 16 vCPUs (AMD EPYC).", "r²SCAN relaxation and single point of a guest at one site, in the DFT code, 5 runs (144 atoms): 2,959 to 3,996 s each on 16 vCPUs (AMD EPYC).", "PBEsol search for the perfect crystal's volume, in the DFT code (2 atoms): 11 s on 8 vCPUs (AMD EPYC).", "PBEsol single points on r²SCAN's structures, in the DFT code, 3 runs (144 atoms): 729 to 1,111 s each on 16 vCPUs (AMD EPYC, Intel Xeon).", "RPBE search for the perfect crystal's volume, in the DFT code (2 atoms): 14 s on 8 vCPUs (AMD EPYC).", "RPBE single points on r²SCAN's structures, in the DFT code, 3 runs (144 atoms): 1,212 to 1,284 s each on 16 vCPUs (AMD EPYC, Intel Xeon)."]}